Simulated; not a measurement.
{"formula": "Au2AgIn", "space_group": "Fm-3m", "property": "optical response and colour of a metal", "method": {"name": "r²SCAN", "program": "dft", "known_error": "In our tests on 21 metals, its reflectance near 633 nm missed the measured one by 4 percentage points in the median, but by 19 to 28 in copper, TiN and AuAl₂, and in an earlier test by 38 in VN."}, "notes": ["The spectrum is that of independent particles, without local fields or spin–orbit coupling. The free electrons' damping isn't calculated, but taken as 0.1 eV. The transitions between bands are smeared by 0.1 eV, and their lifetimes, which would smooth peaks and dips, are left out.", "A reflectance is a flat surface's at normal incidence, and the colour is that of its mirror reflection in daylight. They and ε are means over polarisations. The film is free-standing and has that mean ε, and the sunlight is AM1.5G. The sphere is far smaller than the wavelength, and a value for a range is a mean over photon energy. The dip is the lowest clear local minimum from 390 to 750 nm, and its place is only rough.", "r²SCAN puts the filled d bands of Au and Ag too high, so any transitions from them begin too low, in a true metal by some tenths of an eV.", "The lowest plasmon is taken as the first energy at which ε₁ rises through zero with an ε₂ under 2, or under 5 if that zero is sharp."], "structure": {"cell": {"a": 6.659}, "sites": [["Au", "8c", 0.25, 0.25, 0.25], ["Ag", "4a", 0, 0, 0], ["In", "4b", 0.5, 0.5, 0.5]], "relaxed_in": "r²SCAN", "starting_structure": "a calculated one from the Alexandria database"}, "values": {"unscreened_plasma_energy_of_free_electrons_eV": 8.49, "lowest_plasmon_eV": null, "interband_onset_eV": null, "reflectance_percent": {"450 nm": 74, "550 nm": 68, "633 nm": 68, "650 nm": 69}, "permittivity_at_633_nm": {"ε1": -12, "ε2": 15}, "dip_in_reflectance": {"wavelength_nm": 520, "reflectance_percent": 68}, "interband_ε2": {"0.5 eV": 82, "0.75 eV": 32, "1 eV": 11, "1.25 eV": 7.2, "1.5 eV": 6.9, "2 eV": 15, "3 eV": 5.5, "5 eV": 4.4}, "plasmonic_quality_−ε1/ε2_at_633_nm": 0.79, "colour_CIELAB": {"L*": 86, "a*": 2, "b*": -4, "C*": 5}, "sunlight_absorbed_by_an_opaque_piece_percent": 20, "daylight_through_a_10_nm_film_percent": 25, "absorption_of_a_small_sphere_in_water_um2_per_um3": {"400 to 700 nm": 16, "700 to 1350 nm": 2.8}, "mean_interband_ε2_from_800_to_2500_nm": 24}, "ground_state": {"method": "r²SCAN", "program": "dft", "energy_above_hull_meV_per_atom": 36, "magnetic_order": "none"}, "notes_on_the_results": {"notes": ["The mean ε₁ first rises through zero at 5.98 eV, but with an ε₂ of 3.6 that is too damped to count as a plasmon. With such a loss a zero counts only if its width is under a fifth of its energy, and this one's width is 4.18 eV. The mean ε has no plasmon up to 22 eV.", "Up to 8 eV, the mean ε₂ of the transitions between bands has local peaks of 81 at 0.6 eV and 15 at 2.0 eV. It is already over 1 at 0.3 eV, the lowest energy that is looked at, so no onset is given.", "The absorption of a small sphere of it in water has no strong, clear peak between 0.5 and 5 eV, but rises to 91 μm² per μm³ by 5 eV. The sphere's plasmon needs ε₁ near −3.5 and a small ε₂.", "The remaining notes are on the crystal's structure and ground state.", "Another structure of this formula, one from Alexandria in space group Pmmn, lies 12 meV per atom below the crystal."]}, "run_times": {"this_property": ["r²SCAN single point with independent-particle optics (4 atoms, 9×9×9 k-mesh, 59 bands, k·p interpolation between the k-points): 27 s on 4 vCPUs (Intel Xeon)."]}}